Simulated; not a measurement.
{"material": "amorphous SiO₂/largely crystalline HfO₂ with an oxide layer of 75% Tm and 25% Po", "family": "dipole layers between amorphous silica and largely crystalline hafnia", "design": {"dopant": "Po", "codopant": "Tm", "share": 75}, "added_cations_1e14_per_cm2": {"Po": 1.81, "Tm": 5.44}, "method": "Learned potentials made this structure. NEP89 quenched the two films, and PET-MAD relaxed them, and then, with every mass set to 25 u, melted the middle of the stack at 5000 K, held it at 3200 K for 4.5 ps, cooled it to 1400 K in 9 ps and then to 100 K, and relaxed it. r²SCAN in our DFT code at 500 eV (PAW, Γ point, dipole correction) then relaxed it for up to 12 steps, towards 0.12 eV/Å. Atoms tagged 0 stayed where the potentials put them, and those tagged 2 moved as one body. The undoped stacks' and crystalline oxides' values were calculated beforehand in our DFT code, with the same PAW files. A threshold shift is the vacuum step of a blank, which is the same stack with a layer of HfO₂, less this stack's. The learned potential is poor for open 4f shells, so it melted Lu in place of Tm, and only the DFT relaxation tells the two apart. There Tm is trivalent, with its 4f electrons held in the core, so their levels are left out of the gap.", "check_against_measurements": "This method missed its check: for six elements, differences between mean shifts were 0.32 V off, where 0.25 was allowed and predicting no change gives 0.44. That supports a large change's direction, and not its size. The other quantities are unchecked. No measured shift was compared for Po. No measured shift was compared for Tm.", "limits": "There is no silicon channel, gate metal or fixed charge, and the layer was put at the interface by hand. The potentials have no explicit long-range electrostatics. PET-MAD's energies favour large dipoles more than r²SCAN's do, so it probably exaggerates differences between layers. The slab's free faces can set its gap. The melt's height is fixed by an assumed volume for each oxide, which the added thickness mostly repeats.", "note": "This is one small glass. Its step scatters from glass to glass by 0.6 to 1.2 V, depending on the layer, so only the mean of many is a prediction. A state's shares are as our DFT code divides it among the atoms, and another division would give other shares.", "caution": "Some of these results are doubtful; see the notes after them.", "zero_of_the_shifts": "The blank only adds HfO₂ to HfO₂, which should shift nothing, yet its vacuum step lies 0.26 ± 0.05 V from that of the stack with no layer, for an unknown cause. So the zero of these shifts is unsure by about that much, and those from the blank were mostly more negative than the measured ones.", "threshold_shift_of_all_cells_V": {"mean": -0.529, "standard_error": 0.073, "cells": 125, "mean_from_the_stack_with_no_layer": -0.262}, "r2SCAN": {"vacuum_step_hafnia_less_silica_eV": -1.109, "slab_gap_eV": 4.359, "highest_filled_state_shares": {"O": 0.85, "Si": 0.02, "Hf": 0.0, "Tm": 0.02, "Po": 0.11}, "lowest_empty_state_shares": {"O": 0.5, "Si": 0.03, "Hf": 0.02, "Tm": 0.05, "Po": 0.4}, "threshold_shift_V": -0.309, "largest_force_left_eV_per_angstrom": 0.082, "dopants": {"Po": {"effective_coordination_number": 3.51, "oxygen_bond_angstrom": 2.07, "share_of_its_oxygens_on_Si": 0.29, "share_of_its_oxygens_on_Hf": 0.14}, "Tm": {"effective_coordination_number": 4.84, "oxygen_bond_angstrom": 2.177, "share_of_its_oxygens_on_Si": 0.72, "share_of_its_oxygens_on_Hf": 0.24}}, "Si_O_Si_bridges": 38, "oxygens_on_one_Si": 19, "O_O_bonds": 0}, "structure_from_the_learned_potentials": {"cell_angstrom": [10.5, 10.5, 29.0], "elements": "O O O O O O Si O O O O O Si Si O O Si O O Si O O Si Si O O O Si O Si Si O O O O O Si O O O Si O O Si Si Si O Si Si Si Si Si O O Si Si O O O O O Si O O Si O O O O O O O Hf O Hf Hf O Hf Hf Hf O Hf O O O O O O O Hf Hf O Hf Hf O O O O Hf O O O Hf O O O O Hf O O O O O Hf O O O Hf Hf Hf O Hf O O O Hf Hf O O O O O O O O O O Hf Hf O O O Hf O O Tm O O Tm O O Tm O Po Po O O Tm O Tm Tm O O O O", "tags": "110111010000111101000011111101010110011010100010111110011111100110000001211121212222122121212111212211212112111221112111122221221122122221211122111111111111111111111", "positions_angstrom": [[9.216, 3.475, 11.068], [1.372, 0.846, 12.77], [5.738, 10.232, 6.158], [4.736, 6.06, 11.099], [8.495, 5.112, 16.398], [3.094, 9.99, 10.391], [6.43, 6.566, 7.387], [7.182, 3.031, 15.61], [1.25, 0.537, 7.272], [0.655, 1.933, 5.151], [3.642, 8.702, 6.597], [6.142, 5.999, 8.908], [5.653, 4.975, 11.881], [5.212, 6.953, 9.848], [10.044, 1.337, 8.95], [7.094, 4.048, 18.164], [0.728, 7.141, 7.788], [4.674, 1.594, 10.241], [9.621, 7.134, 5.241], [8.644, 1.46, 8.126], [10.139, 5.967, 7.545], [3.02, 0.403, 5.479], [7.067, 4.311, 16.545], [7.661, 0.693, 12.453], [7.74, 7.795, 12.601], [6.878, 2.043, 11.644], [8.776, 7.978, 10.188], [10.025, 4.476, 12.083], [0.461, 9.756, 5.046], [1.927, 6.908, 14.412], [0.999, 1.764, 8.308], [2.656, 6.878, 15.886], [2.16, 6.698, 7.135], [0.754, 7.229, 9.41], [6.867, 4.472, 10.899], [4.944, 6.432, 6.672], [1.363, 0.512, 5.655], [7.74, 2.468, 9.116], [7.489, 10.066, 11.341], [7.773, 0.113, 7.9], [3.483, 0.738, 9.503], [8.379, 9.39, 5.729], [0.36, 6.764, 14.362], [7.14, 9.61, 6.786], [4.124, 10.233, 6.536], [3.674, 7.267, 7.308], [5.192, 8.015, 15.572], [10.28, 2.947, 6.136], [10.239, 7.417, 10.682], [7.54, 8.441, 11.163], [10.449, 0.745, 13.441], [7.737, 3.161, 10.572], [9.307, 4.477, 13.574], [0.056, 8.493, 7.192], [9.87, 8.713, 5.74], [5.073, 2.056, 11.709], [9.217, 1.13, 12.494], [0.44, 8.433, 11.682], [2.811, 5.7, 13.603], [9.892, 6.018, 11.524], [7.024, 0.584, 13.893], [9.252, 5.818, 6.189], [8.962, 2.128, 6.674], [6.112, 8.158, 10.423], [10.405, 0.078, 15.745], [9.746, 4.379, 5.545], [3.961, 7.389, 8.903], [6.796, 8.162, 7.45], [7.65, 5.815, 6.594], [4.055, 0.388, 8.03], [0.745, 3.134, 7.452], [2.224, 1.802, 9.334], [5.208, 6.583, 22.424], [8.759, 6.832, 20.272], [5.118, 0.335, 18.426], [8.834, 5.565, 18.567], [5.208, 2.699, 23.897], [6.931, 8.124, 19.787], [3.458, 3.995, 23.527], [1.649, 0.259, 18.6], [1.708, 2.7, 23.9], [6.959, 9.246, 23.525], [10.458, 0.216, 22.139], [6.958, 2.745, 21.943], [5.228, 9.355, 19.86], [5.21, 7.951, 23.895], [5.208, 10.392, 23.949], [6.927, 1.39, 18.366], [3.456, 2.744, 21.942], [1.749, 5.535, 18.584], [3.458, 9.246, 23.525], [10.459, 9.58, 18.447], [6.956, 3.995, 23.527], [10.472, 2.959, 19.762], [3.347, 9.485, 18.11], [1.722, 6.811, 20.246], [3.458, 0.217, 22.135], [3.432, 4.334, 18.242], [8.706, 6.582, 22.425], [10.462, 7.996, 21.938], [1.768, 9.355, 20.099], [8.72, 1.583, 20.256], [10.458, 9.243, 23.526], [1.67, 1.597, 20.249], [3.459, 5.468, 22.138], [3.51, 6.8, 18.386], [5.193, 1.586, 20.239], [1.708, 6.581, 22.423], [10.35, 1.593, 14.911], [0.043, 4.285, 18.036], [6.992, 6.619, 18.452], [8.708, 7.95, 23.896], [8.708, 10.392, 23.954], [6.974, 2.832, 19.835], [3.412, 1.524, 18.354], [6.076, 5.497, 13.326], [10.459, 2.743, 21.945], [8.733, 0.259, 18.571], [10.461, 8.177, 19.846], [3.453, 2.953, 19.791], [4.925, 0.297, 16.304], [5.209, 1.332, 22.424], [3.459, 7.995, 21.94], [1.708, 5.141, 23.95], [5.208, 5.141, 23.952], [5.146, 5.54, 18.605], [1.708, 1.332, 22.427], [8.709, 2.701, 23.9], [1.676, 4.133, 20.035], [8.07, 7.568, 15.649], [8.704, 5.141, 23.953], [6.957, 5.468, 22.137], [5.265, 4.083, 19.989], [6.962, 7.996, 21.939], [1.708, 7.95, 23.894], [6.96, 0.22, 22.137], [1.709, 10.391, 23.952], [3.468, 8.217, 19.824], [10.457, 3.995, 23.529], [0.001, 6.785, 18.342], [5.199, 6.838, 20.296], [10.425, 1.573, 18.278], [8.71, 1.333, 22.428], [10.456, 5.468, 22.139], [1.371, 10.356, 16.404], [5.505, 1.84, 14.915], [10.272, 9.818, 14.277], [8.765, 4.114, 19.987], [9.883, 3.653, 15.536], [5.721, 5.222, 16.547], [8.564, 9.328, 19.992], [4.666, 5.917, 14.875], [4.283, 3.66, 14.848], [6.931, 9.158, 15.78], [2.503, 3.578, 13.667], [6.902, 9.36, 17.912], [4.587, 1.269, 12.986], [2.105, 9.496, 12.115], [9.002, 10.495, 16.52], [8.834, 6.647, 13.925], [3.304, 9.016, 15.989], [1.025, 3.966, 12.135], [4.716, 3.623, 11.946], [2.584, 8.352, 13.886], [1.378, 3.965, 15.27]]}, "structure_after_r2SCAN": {"cell_angstrom": [10.5, 10.5, 29.0], "elements": "O O O O O O Si O O O O O Si Si O O Si O O Si O O Si Si O O O Si O Si Si O O O O O Si O O O Si O O Si Si Si O Si Si Si Si Si O O Si Si O O O O O Si O O Si O O O O O O O Hf O Hf Hf O Hf Hf Hf O Hf O O O O O O O Hf Hf O Hf Hf O O O O Hf O O O Hf O O O O Hf O O O O O Hf O O O Hf Hf Hf O Hf O O O Hf Hf O O O O O O O O O O Hf Hf O O O Hf O O Tm O O Tm O O Tm O Po Po O O Tm O Tm Tm O O O O", "tags": "110111010000111101000011111101010110011010100010111110011111100110000001211121212222122121212111212211212112111221112111122221221122122221211122111111111111111111111", "positions_angstrom": [[9.274, 3.425, 11.019], [1.393, 0.893, 12.752], [5.738, 10.232, 6.158], [4.794, 6.067, 11.098], [8.552, 4.818, 16.447], [3.096, 10.01, 10.377], [6.43, 6.566, 7.387], [7.211, 2.779, 15.535], [1.25, 0.537, 7.272], [0.655, 1.933, 5.151], [3.642, 8.702, 6.597], [6.142, 5.999, 8.908], [5.723, 4.963, 11.836], [5.225, 6.971, 9.84], [10.046, 1.327, 8.948], [7.09, 3.653, 18.124], [0.728, 7.141, 7.788], [4.709, 1.604, 10.187], [9.621, 7.134, 5.241], [8.644, 1.46, 8.126], [10.139, 5.967, 7.545], [3.02, 0.403, 5.479], [7.128, 4.015, 16.522], [7.697, 0.654, 12.4], [7.775, 7.871, 12.56], [6.922, 2.031, 11.624], [8.763, 7.922, 10.113], [10.117, 4.424, 12.01], [0.461, 9.756, 5.046], [2.086, 6.8, 14.264], [0.999, 1.764, 8.308], [2.827, 6.737, 15.726], [2.16, 6.698, 7.135], [0.772, 7.211, 9.406], [6.933, 4.474, 10.846], [4.944, 6.432, 6.672], [1.363, 0.512, 5.655], [7.74, 2.473, 9.089], [7.614, 10.101, 11.203], [7.773, 0.113, 7.9], [3.492, 0.756, 9.49], [8.379, 9.39, 5.729], [0.521, 6.661, 14.221], [7.14, 9.61, 6.786], [4.124, 10.233, 6.536], [3.674, 7.267, 7.308], [5.343, 7.799, 15.49], [10.28, 2.947, 6.136], [10.223, 7.396, 10.64], [7.568, 8.466, 11.098], [10.49, 0.71, 13.452], [7.783, 3.154, 10.544], [9.449, 4.392, 13.518], [0.056, 8.493, 7.192], [9.87, 8.713, 5.74], [5.131, 2.045, 11.652], [9.229, 1.146, 12.572], [0.376, 8.434, 11.65], [2.972, 5.612, 13.45], [9.884, 5.988, 11.484], [6.995, 0.417, 13.79], [9.252, 5.818, 6.189], [8.962, 2.128, 6.674], [6.115, 8.194, 10.399], [10.534, -0.143, 15.703], [9.746, 4.379, 5.545], [3.961, 7.389, 8.903], [6.796, 8.162, 7.45], [7.65, 5.815, 6.594], [4.055, 0.388, 8.03], [0.745, 3.134, 7.452], [2.23, 1.813, 9.327], [5.327, 6.11, 22.372], [8.893, 6.385, 20.237], [5.252, -0.087, 18.385], [8.947, 5.149, 18.548], [5.326, 2.226, 23.845], [7.047, 7.704, 19.747], [3.576, 3.522, 23.475], [1.772, -0.18, 18.563], [1.827, 2.226, 23.848], [7.078, 8.773, 23.473], [10.577, -0.257, 22.087], [7.076, 2.272, 21.891], [5.343, 8.907, 19.793], [5.329, 7.478, 23.843], [5.326, 9.918, 23.897], [7.06, 0.982, 18.315], [3.575, 2.271, 21.89], [1.866, 5.078, 18.566], [3.577, 8.772, 23.473], [10.587, 9.128, 18.379], [7.074, 3.522, 23.475], [10.578, 2.497, 19.717], [3.476, 9.056, 18.038], [1.844, 6.355, 20.204], [3.577, -0.256, 22.083], [3.558, 3.873, 18.227], [8.825, 6.108, 22.373], [10.58, 7.522, 21.887], [1.895, 8.898, 20.042], [8.844, 1.124, 20.206], [10.577, 8.77, 23.474], [1.781, 1.137, 20.207], [3.578, 4.994, 22.086], [3.605, 6.338, 18.322], [5.312, 1.119, 20.18], [1.826, 6.108, 22.371], [10.434, 1.432, 14.986], [0.15, 3.844, 17.941], [7.115, 6.207, 18.442], [8.827, 7.477, 23.844], [8.826, 9.919, 23.902], [7.083, 2.394, 19.784], [3.525, 1.085, 18.327], [6.198, 5.43, 13.28], [10.578, 2.27, 21.893], [8.86, -0.183, 18.522], [10.587, 7.735, 19.796], [3.568, 2.494, 19.76], [5.032, 0.015, 16.243], [5.328, 0.859, 22.372], [3.578, 7.521, 21.888], [1.826, 4.668, 23.898], [5.326, 4.668, 23.9], [5.26, 5.085, 18.604], [1.827, 0.858, 22.375], [8.828, 2.227, 23.848], [1.773, 3.671, 19.993], [8.214, 7.326, 15.529], [8.823, 4.668, 23.901], [7.075, 4.994, 22.085], [5.372, 3.626, 19.998], [7.08, 7.523, 21.888], [1.826, 7.476, 23.842], [7.079, -0.254, 22.085], [1.828, 9.917, 23.9], [3.586, 7.76, 19.754], [10.576, 3.522, 23.477], [0.127, 6.336, 18.308], [5.3, 6.392, 20.246], [10.553, 1.128, 18.244], [8.829, 0.859, 22.376], [10.574, 4.994, 22.087], [1.502, 10.1, 16.335], [5.511, 1.642, 14.865], [10.401, 9.72, 14.171], [8.861, 3.648, 19.905], [10.044, 3.53, 15.531], [5.801, 4.945, 16.525], [8.694, 8.877, 19.937], [4.769, 5.723, 14.867], [4.337, 3.493, 14.734], [7.072, 8.894, 15.693], [2.607, 3.515, 13.493], [7.038, 8.978, 17.837], [4.596, 1.238, 12.895], [2.08, 9.481, 12.088], [9.14, 10.147, 16.456], [8.976, 6.59, 13.729], [3.466, 8.848, 15.872], [1.136, 4.005, 11.982], [4.782, 3.613, 11.873], [2.695, 8.278, 13.773], [1.505, 3.84, 15.112]]}, "notes_on_the_results": {"known_limit": "Where our DFT code holds a lanthanide's 4f shell in the core, it uses pslibrary's PAW files with an added f projector. That projector was set by agreement with VASP, so a repeat in VASP isn't wholly independent. "}, "run_times": ["melt and quench of 2 cells with the learned potential PET-MAD, 64 runs (165 atoms): 2,279 to 7,648 s each on 4 vCPUs (AMD EPYC, Intel Xeon).", "r²SCAN relaxation in our DFT code, 127 runs (165 atoms): 363 to 1,879 s each on 16 vCPUs (AMD EPYC, Intel Xeon).", "HSE06 single point in our DFT code, 4 runs (165 atoms): 775 to 1,304 s each on 16 vCPUs (AMD EPYC, Intel Xeon)."]}